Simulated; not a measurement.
{"formula": "ScHf3Si4", "space_group": "Pm", "property": "orbital make-up of the electronic states", "method": {"name": "r²SCAN, with Löwdin's projections of the states", "program": "our DFT code", "known_error": "In our tests on 61 crystals, our DFT code and VASP agreed within 0.05 eV on a centre and 1 point on a share nine times in ten, but another choice of orbitals often changes a share by 10 to 60% of itself, and typically moves a centre by 0.1 eV, or by 0.3 for an early metal's d and 0.7 for a metal's p."}, "notes": ["Our DFT code projects the states on free atoms' orbitals, made orthogonal by Löwdin's method, and our own script averages over energy, so counts and shares are approximate.", "A shell's centre is the mean energy of the middle 80% of its filled states, over all its element's atoms, and its marks are the means around their 10% and 90% points. Its count includes its share of the bonds, so a formally empty shell has one too.", "Energies are from the Fermi level, and states are counted down to −17 eV. A shell may have gaps between its marks, so its centre is a mean and needn't be a level. Weight in a distant band can pull a mark far out, and the centre too.", "Densities of states are of both spins, and are converged to about 5%, except beside narrow peaks and in dips. Those at the Fermi level are averaged over about 0.1 eV, so beside a steep edge they take in its tail.", "The rest of the states lies in shells that aren't named, such as most elements' outer s, or in no orbital, as between the atoms. Most metals' empty p shells aren't projected on, so their neighbours' counts and shares take in part of that weight.", "The d shell of Sc is wide enough to take in part of the neighbours' states, so its weight in the filled states and at the Fermi level can be too high.", "These states are calculated without spin–orbit coupling, which would split Hf 5d."], "values": {"filled_shells": {"Sc 3d": {"electrons_per_atom": 2.1, "centre_eV": -2.01, "lower_mark_eV": -6.2, "upper_mark_eV": -0.3}, "Hf 5d": {"electrons_per_atom": 3.3, "centre_eV": -2.5, "lower_mark_eV": -7.0, "upper_mark_eV": -0.4}, "Si 3p": {"electrons_per_atom": 2.9, "centre_eV": -3.83, "lower_mark_eV": -7.8, "upper_mark_eV": -1.6}}, "states_at_the_fermi_level_per_eV_per_atom": 0.41, "mean_states_per_eV_per_atom_in_ranges_from_the_fermi_level": {"−1.5 to 0 eV": 0.49, "−0.3 to 0 eV": 0.47, "0 to 0.3 eV": 0.3, "0 to 1.5 eV": 0.35}, "shares_at_the_fermi_level_percent": {"Hf 5d": 58, "Sc 3d": 18, "Si 3p": 17, "the rest": 7}, "states_at_the_fermi_level_per_eV_per_atom_of_its_element": {"Sc 3d": 0.59, "Hf 5d": 0.62, "Si 3p": 0.13}}, "structure": {"cell": {"a": 5.259, "b": 3.728, "c": 6.987, "beta": 90.35}, "sites": [["Sc", "1a", 0, 0, 0], ["Hf", "1a", 0.254, 0, 0.5013], ["Hf", "1b", 0.4981, 0.5, 0.1495], ["Hf", "1b", 0.7486, 0.5, 0.6443], ["Si", "1a", 0.514, 0, 0.8653], ["Si", "1a", 0.7368, 0, 0.3663], ["Si", "1b", 0.0121, 0.5, 0.2829], ["Si", "1b", 0.2348, 0.5, 0.7825]], "relaxed_in": "r²SCAN", "starting_structure": "a calculated one from the Materials Project"}, "ground_state": {"method": "r²SCAN", "program": "our DFT code", "energy_above_hull_meV_per_atom": 13, "magnetic_order": "none"}, "notes_on_the_results": {"notes": ["Within 1.5 eV of the Fermi level the density of states, per eV and atom and averaged over about 0.1 eV, is highest (0.64) at the lower end of that range. Within 1.5 eV of the Fermi level it is lowest (0.19) at +0.45 eV."]}, "run_times": {"this_property": ["Our DFT code, r²SCAN single point with density of states (8 atoms, 350 k-points, 2,340-point k-mesh for the density of states): 58 s on 16 vCPUs (AMD EPYC)."]}}